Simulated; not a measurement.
{"formula": "V2Si", "space_group": "Pnma", "property": "magnetic moments under pressure", "method": {"name": "r²SCAN, from cells of slightly less and more volume with the shape and atoms relaxed, at 0 K", "program": "dft", "known_error": "In our tests of r²SCAN on three strongly magnetic metals, the net moment's fall with pressure was within 12% of the measured one in two of them, but three times too small in YFe₂, and in 29 crystals whose d ln m/d ln V was 1 or more, another meta-GGA found no magnetic order in half, and typically differed by a factor of two in the rest."}, "caution": "The crystal's structure or ground state is in some doubt; see the notes after the results.", "structure": {"cell": {"a": 6.313, "b": 3.231, "c": 7.825}, "sites": [["V", "4c", 0.0537, 0.25, 0.1751], ["V", "4c", 0.1315, 0.25, 0.5657], ["Si", "4c", 0.2409, 0.25, 0.864]], "relaxed_in": "r²SCAN", "starting_structure": "a calculated one from the Alexandria database"}, "values": {"log_moment_slope_with_log_volume": 12.3, "hydrostatic_bulk_modulus_GPa": 140}, "ground_state": {"method": "r²SCAN", "program": "dft", "energy_above_hull_meV_per_atom": 40, "magnetic_order": "antiferromagnetic"}, "notes_on_the_results": {"notes": ["With 2% less and more volume (steps of 0.02 in ln V), and the shape and atoms relaxed, in the same magnetic order, the pressure changes by +2.88 and −2.70 GPa, which is a bulk modulus of 140 GPa. Each 1% of volume changes a by 0.29%, b by 0.36% and c by 0.34%.", "The integral of the spin density's size, which is 0.58 μB per atom, changes by −28.45% when squeezed and by +20.68% when stretched, so d ln m/d ln V is 12.28.", "The remaining notes are on the crystal's structure and ground state.", "DFT often gives a metal weak moments that the real one lacks, so this one's may not be real."]}, "run_times": {"this_property": ["r²SCAN relaxation in a fixed cell, 7 runs (12 atoms, 600 k-points, spin-polarised): from 59 s (2 steps) to 1.8 min (5 steps) on 16 vCPUs (AMD EPYC), summing to 9.7 min."]}}